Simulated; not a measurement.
{"series": "Si–H–Si → Si–Si + H on a nearby anion, in a cell of charge +1, at the vacancy that O208 leaves in a stack of SiO₂ on Si(001) (model 3), and in stacks of the same bonding, by the channel's share of Ge", "what_changes": "the channel's share of Ge", "about": "These values are gathered from the members' own records, and the series may have further members that aren't given here. A pair of members is compared in the methods that have both. The methods disagree on it if two put it in opposite orders, each by more than any stated margin, and it's otherwise too close to tell if one is within that margin. Signs are counted likewise. A percentage is null where the mean size is within the margin. Agreement between methods doesn't show that they're right.", "quantities": [{"quantity": "the barrier from the start, in eV", "methods_and_checks": [{"for": ["0%: a vacancy of O, with Si"], "about": "Plane-wave PAW DFT, with waves that fade out about a cutoff of 510 eV and end at 561, the one k-point (¼, ¼, ¼) and 0.01 eV of Gaussian smearing. A learned potential proposed each route, and r²SCAN and HSE06 each relaxed its ends and its elastic band, unless a member's note says otherwise. The other hybrids are single points on HSE06's path, and the other functionals on r²SCAN's. Each member has its own lowest route, so the partner atoms can differ, as well as what the series changes. A route has a start and an end. Each is this route's own local minimum, with the reactants or the products side by side, and their lowest form can lie well under it. Against 10 measured activation energies of H₂'s reaction with dangling bonds and of the H's loss, with zero-point terms, HSE06 was 0.35 eV off on average (16% of their size). That missed our marks, but beat predicting no change between like cases. The others' mean misses were: HISS 0.36 eV (17%), r²SCAN 0.39 eV (18%). At the Si and Ge of a channel, its barriers counted from H₂ in the gas were on average 0.33 eV too low (21%), and its energies to free an H atom 0.48 eV too high (18%). Some of the measured barriers count from H₂ dissolved in the oxide, which could move that first error by 0.1 eV (6%) either way. Those are all in Si, SiGe, SiC or SiO₂, and no other material's, passivant's or step's energy was checked. On SiO₂ on Si(001) (model 3): The disorder of so small a cell leaves a built-in field of about 0.5 V/nm in the film, in HSE06, which shifts its levels with depth."}, {"for": ["25%: a vacancy of O, with Si₀.₇₅Ge₀.₂₅"], "about": "Plane-wave PAW DFT, with waves that fade out about a cutoff of 510 eV and end at 561, the one k-point (¼, ¼, ¼) and 0.01 eV of Gaussian smearing. A learned potential proposed each route, and r²SCAN and HSE06 each relaxed its ends and its elastic band, unless a member's note says otherwise. The other hybrids are single points on HSE06's path, and the other functionals on r²SCAN's. Each member has its own lowest route, so the partner atoms can differ, as well as what the series changes. A route has a start and an end. Each is this route's own local minimum, with the reactants or the products side by side, and their lowest form can lie well under it. Against 10 measured activation energies of H₂'s reaction with dangling bonds and of the H's loss, with zero-point terms, HSE06 was 0.35 eV off on average (16% of their size). That missed our marks, but beat predicting no change between like cases. The others' mean misses were: HISS 0.36 eV (17%), r²SCAN 0.39 eV (18%). At the Si and Ge of a channel, its barriers counted from H₂ in the gas were on average 0.33 eV too low (21%), and its energies to free an H atom 0.48 eV too high (18%). Some of the measured barriers count from H₂ dissolved in the oxide, which could move that first error by 0.1 eV (6%) either way. Those are all in Si, SiGe, SiC or SiO₂, and no other material's, passivant's or step's energy was checked. On SiO₂ on strained Si₀.₇₅Ge₀.₂₅(001): The disorder of so small a cell leaves a built-in field of about 0.5 V/nm in the film, in HSE06, which shifts its levels with depth. The alloy's order has two planes of pure Si and two of half Ge in turn, which a trend with depth will follow. The three planes beside interface 2 have no Ge."}, {"for": ["50%: a vacancy of O, with Si₀.₅Ge₀.₅"], "about": "Plane-wave PAW DFT, with waves that fade out about a cutoff of 510 eV and end at 561, the one k-point (¼, ¼, ¼) and 0.01 eV of Gaussian smearing. A learned potential proposed each route, and r²SCAN and HSE06 each relaxed its ends and its elastic band, unless a member's note says otherwise. The other hybrids are single points on HSE06's path, and the other functionals on r²SCAN's. Each member has its own lowest route, so the partner atoms can differ, as well as what the series changes. A route has a start and an end. Each is this route's own local minimum, with the reactants or the products side by side, and their lowest form can lie well under it. Against 10 measured activation energies of H₂'s reaction with dangling bonds and of the H's loss, with zero-point terms, HSE06 was 0.35 eV off on average (16% of their size). That missed our marks, but beat predicting no change between like cases. The others' mean misses were: HISS 0.36 eV (17%), r²SCAN 0.39 eV (18%). At the Si and Ge of a channel, its barriers counted from H₂ in the gas were on average 0.33 eV too low (21%), and its energies to free an H atom 0.48 eV too high (18%). Some of the measured barriers count from H₂ dissolved in the oxide, which could move that first error by 0.1 eV (6%) either way. Those are all in Si, SiGe, SiC or SiO₂, and no other material's, passivant's or step's energy was checked. On SiO₂ on strained Si₀.₅Ge₀.₅(001): The disorder of so small a cell leaves a built-in field of about 0.5 V/nm in the film, in HSE06, which shifts its levels with depth."}], "members": [{"member": "0%: a vacancy of O, with Si", "HSE06": 1.8, "HISS": 2.01, "r²SCAN": 1.83}, {"member": "25%: a vacancy of O, with Si₀.₇₅Ge₀.₂₅", "HSE06": 1.76, "HISS": 1.98, "r²SCAN": 1.8}, {"member": "50%: a vacancy of O, with Si₀.₅Ge₀.₅", "HSE06": 1.79, "HISS": 2.01, "r²SCAN": 1.83}], "agreement": {"margin": 0.05, "all methods": {"on_each_member's_sign": {"agree": 3, "disagree": 0}, "on_each_pair's_order": {"agree": 0, "disagree": 0, "too_close_to_tell": 3}}, "HISS against HSE06": {"on_each_member's_sign": {"agree": 3, "disagree": 0}, "on_each_pair's_order": {"agree": 0, "disagree": 0, "too_close_to_tell": 3}, "mean_difference": 0.217, "mean_absolute_difference_as_percent_of_the_mean_size": 12.1, "mean_absolute_difference_in_changes_between_members_as_percent_of_their_mean_size": null}, "r²SCAN against HSE06": {"on_each_member's_sign": {"agree": 3, "disagree": 0}, "on_each_pair's_order": {"agree": 0, "disagree": 0, "too_close_to_tell": 3}, "mean_difference": 0.0367, "mean_absolute_difference_as_percent_of_the_mean_size": 2.1, "mean_absolute_difference_in_changes_between_members_as_percent_of_their_mean_size": null}}}, {"quantity": "the reverse barrier, in eV", "methods_and_checks": [{"for": ["0%: a vacancy of O, with Si"], "about": "Plane-wave PAW DFT, with waves that fade out about a cutoff of 510 eV and end at 561, the one k-point (¼, ¼, ¼) and 0.01 eV of Gaussian smearing. A learned potential proposed each route, and r²SCAN and HSE06 each relaxed its ends and its elastic band, unless a member's note says otherwise. The other hybrids are single points on HSE06's path, and the other functionals on r²SCAN's. Each member has its own lowest route, so the partner atoms can differ, as well as what the series changes. A route has a start and an end. Each is this route's own local minimum, with the reactants or the products side by side, and their lowest form can lie well under it. Against 10 measured activation energies of H₂'s reaction with dangling bonds and of the H's loss, with zero-point terms, HSE06 was 0.35 eV off on average (16% of their size). That missed our marks, but beat predicting no change between like cases. The others' mean misses were: HISS 0.36 eV (17%), r²SCAN 0.39 eV (18%). At the Si and Ge of a channel, its barriers counted from H₂ in the gas were on average 0.33 eV too low (21%), and its energies to free an H atom 0.48 eV too high (18%). Some of the measured barriers count from H₂ dissolved in the oxide, which could move that first error by 0.1 eV (6%) either way. Those are all in Si, SiGe, SiC or SiO₂, and no other material's, passivant's or step's energy was checked. On SiO₂ on Si(001) (model 3): The disorder of so small a cell leaves a built-in field of about 0.5 V/nm in the film, in HSE06, which shifts its levels with depth."}, {"for": ["25%: a vacancy of O, with Si₀.₇₅Ge₀.₂₅"], "about": "Plane-wave PAW DFT, with waves that fade out about a cutoff of 510 eV and end at 561, the one k-point (¼, ¼, ¼) and 0.01 eV of Gaussian smearing. A learned potential proposed each route, and r²SCAN and HSE06 each relaxed its ends and its elastic band, unless a member's note says otherwise. The other hybrids are single points on HSE06's path, and the other functionals on r²SCAN's. Each member has its own lowest route, so the partner atoms can differ, as well as what the series changes. A route has a start and an end. Each is this route's own local minimum, with the reactants or the products side by side, and their lowest form can lie well under it. Against 10 measured activation energies of H₂'s reaction with dangling bonds and of the H's loss, with zero-point terms, HSE06 was 0.35 eV off on average (16% of their size). That missed our marks, but beat predicting no change between like cases. The others' mean misses were: HISS 0.36 eV (17%), r²SCAN 0.39 eV (18%). At the Si and Ge of a channel, its barriers counted from H₂ in the gas were on average 0.33 eV too low (21%), and its energies to free an H atom 0.48 eV too high (18%). Some of the measured barriers count from H₂ dissolved in the oxide, which could move that first error by 0.1 eV (6%) either way. Those are all in Si, SiGe, SiC or SiO₂, and no other material's, passivant's or step's energy was checked. On SiO₂ on strained Si₀.₇₅Ge₀.₂₅(001): The disorder of so small a cell leaves a built-in field of about 0.5 V/nm in the film, in HSE06, which shifts its levels with depth. The alloy's order has two planes of pure Si and two of half Ge in turn, which a trend with depth will follow. The three planes beside interface 2 have no Ge."}, {"for": ["50%: a vacancy of O, with Si₀.₅Ge₀.₅"], "about": "Plane-wave PAW DFT, with waves that fade out about a cutoff of 510 eV and end at 561, the one k-point (¼, ¼, ¼) and 0.01 eV of Gaussian smearing. A learned potential proposed each route, and r²SCAN and HSE06 each relaxed its ends and its elastic band, unless a member's note says otherwise. The other hybrids are single points on HSE06's path, and the other functionals on r²SCAN's. Each member has its own lowest route, so the partner atoms can differ, as well as what the series changes. A route has a start and an end. Each is this route's own local minimum, with the reactants or the products side by side, and their lowest form can lie well under it. Against 10 measured activation energies of H₂'s reaction with dangling bonds and of the H's loss, with zero-point terms, HSE06 was 0.35 eV off on average (16% of their size). That missed our marks, but beat predicting no change between like cases. The others' mean misses were: HISS 0.36 eV (17%), r²SCAN 0.39 eV (18%). At the Si and Ge of a channel, its barriers counted from H₂ in the gas were on average 0.33 eV too low (21%), and its energies to free an H atom 0.48 eV too high (18%). Some of the measured barriers count from H₂ dissolved in the oxide, which could move that first error by 0.1 eV (6%) either way. Those are all in Si, SiGe, SiC or SiO₂, and no other material's, passivant's or step's energy was checked. On SiO₂ on strained Si₀.₅Ge₀.₅(001): The disorder of so small a cell leaves a built-in field of about 0.5 V/nm in the film, in HSE06, which shifts its levels with depth."}], "members": [{"member": "0%: a vacancy of O, with Si", "HSE06": 1.07, "HISS": 1.19, "r²SCAN": 0.98}, {"member": "25%: a vacancy of O, with Si₀.₇₅Ge₀.₂₅", "HSE06": 1.02, "HISS": 1.15, "r²SCAN": 0.93}, {"member": "50%: a vacancy of O, with Si₀.₅Ge₀.₅", "HSE06": 1.01, "HISS": 1.14, "r²SCAN": 0.92}], "agreement": {"margin": 0.05, "all methods": {"on_each_member's_sign": {"agree": 3, "disagree": 0}, "on_each_pair's_order": {"agree": 0, "disagree": 0, "too_close_to_tell": 3}}, "HISS against HSE06": {"on_each_member's_sign": {"agree": 3, "disagree": 0}, "on_each_pair's_order": {"agree": 0, "disagree": 0, "too_close_to_tell": 3}, "mean_difference": 0.127, "mean_absolute_difference_as_percent_of_the_mean_size": 12.3, "mean_absolute_difference_in_changes_between_members_as_percent_of_their_mean_size": null}, "r²SCAN against HSE06": {"on_each_member's_sign": {"agree": 3, "disagree": 0}, "on_each_pair's_order": {"agree": 1, "disagree": 0, "too_close_to_tell": 2}, "mean_difference": -0.09, "mean_absolute_difference_as_percent_of_the_mean_size": 8.7, "mean_absolute_difference_in_changes_between_members_as_percent_of_their_mean_size": null}}}, {"quantity": "the reaction energy, in eV", "methods_and_checks": [{"for": ["0%: a vacancy of O, with Si"], "about": "Plane-wave PAW DFT, with waves that fade out about a cutoff of 510 eV and end at 561, the one k-point (¼, ¼, ¼) and 0.01 eV of Gaussian smearing. A learned potential proposed each route, and r²SCAN and HSE06 each relaxed its ends and its elastic band, unless a member's note says otherwise. The other hybrids are single points on HSE06's path, and the other functionals on r²SCAN's. Each member has its own lowest route, so the partner atoms can differ, as well as what the series changes. A route has a start and an end. Each is this route's own local minimum, with the reactants or the products side by side, and their lowest form can lie well under it. Against 10 measured activation energies of H₂'s reaction with dangling bonds and of the H's loss, with zero-point terms, HSE06 was 0.35 eV off on average (16% of their size). That missed our marks, but beat predicting no change between like cases. The others' mean misses were: HISS 0.36 eV (17%), r²SCAN 0.39 eV (18%). At the Si and Ge of a channel, its barriers counted from H₂ in the gas were on average 0.33 eV too low (21%), and its energies to free an H atom 0.48 eV too high (18%). Some of the measured barriers count from H₂ dissolved in the oxide, which could move that first error by 0.1 eV (6%) either way. Those are all in Si, SiGe, SiC or SiO₂, and no other material's, passivant's or step's energy was checked. On SiO₂ on Si(001) (model 3): The disorder of so small a cell leaves a built-in field of about 0.5 V/nm in the film, in HSE06, which shifts its levels with depth."}, {"for": ["25%: a vacancy of O, with Si₀.₇₅Ge₀.₂₅"], "about": "Plane-wave PAW DFT, with waves that fade out about a cutoff of 510 eV and end at 561, the one k-point (¼, ¼, ¼) and 0.01 eV of Gaussian smearing. A learned potential proposed each route, and r²SCAN and HSE06 each relaxed its ends and its elastic band, unless a member's note says otherwise. The other hybrids are single points on HSE06's path, and the other functionals on r²SCAN's. Each member has its own lowest route, so the partner atoms can differ, as well as what the series changes. A route has a start and an end. Each is this route's own local minimum, with the reactants or the products side by side, and their lowest form can lie well under it. Against 10 measured activation energies of H₂'s reaction with dangling bonds and of the H's loss, with zero-point terms, HSE06 was 0.35 eV off on average (16% of their size). That missed our marks, but beat predicting no change between like cases. The others' mean misses were: HISS 0.36 eV (17%), r²SCAN 0.39 eV (18%). At the Si and Ge of a channel, its barriers counted from H₂ in the gas were on average 0.33 eV too low (21%), and its energies to free an H atom 0.48 eV too high (18%). Some of the measured barriers count from H₂ dissolved in the oxide, which could move that first error by 0.1 eV (6%) either way. Those are all in Si, SiGe, SiC or SiO₂, and no other material's, passivant's or step's energy was checked. On SiO₂ on strained Si₀.₇₅Ge₀.₂₅(001): The disorder of so small a cell leaves a built-in field of about 0.5 V/nm in the film, in HSE06, which shifts its levels with depth. The alloy's order has two planes of pure Si and two of half Ge in turn, which a trend with depth will follow. The three planes beside interface 2 have no Ge."}, {"for": ["50%: a vacancy of O, with Si₀.₅Ge₀.₅"], "about": "Plane-wave PAW DFT, with waves that fade out about a cutoff of 510 eV and end at 561, the one k-point (¼, ¼, ¼) and 0.01 eV of Gaussian smearing. A learned potential proposed each route, and r²SCAN and HSE06 each relaxed its ends and its elastic band, unless a member's note says otherwise. The other hybrids are single points on HSE06's path, and the other functionals on r²SCAN's. Each member has its own lowest route, so the partner atoms can differ, as well as what the series changes. A route has a start and an end. Each is this route's own local minimum, with the reactants or the products side by side, and their lowest form can lie well under it. Against 10 measured activation energies of H₂'s reaction with dangling bonds and of the H's loss, with zero-point terms, HSE06 was 0.35 eV off on average (16% of their size). That missed our marks, but beat predicting no change between like cases. The others' mean misses were: HISS 0.36 eV (17%), r²SCAN 0.39 eV (18%). At the Si and Ge of a channel, its barriers counted from H₂ in the gas were on average 0.33 eV too low (21%), and its energies to free an H atom 0.48 eV too high (18%). Some of the measured barriers count from H₂ dissolved in the oxide, which could move that first error by 0.1 eV (6%) either way. Those are all in Si, SiGe, SiC or SiO₂, and no other material's, passivant's or step's energy was checked. On SiO₂ on strained Si₀.₅Ge₀.₅(001): The disorder of so small a cell leaves a built-in field of about 0.5 V/nm in the film, in HSE06, which shifts its levels with depth."}], "members": [{"member": "0%: a vacancy of O, with Si", "HSE06": 0.73, "HISS": 0.81, "r²SCAN": 0.85}, {"member": "25%: a vacancy of O, with Si₀.₇₅Ge₀.₂₅", "HSE06": 0.74, "HISS": 0.83, "r²SCAN": 0.86}, {"member": "50%: a vacancy of O, with Si₀.₅Ge₀.₅", "HSE06": 0.78, "HISS": 0.87, "r²SCAN": 0.92}], "agreement": {"margin": 0.05, "all methods": {"on_each_member's_sign": {"agree": 3, "disagree": 0}, "on_each_pair's_order": {"agree": 0, "disagree": 0, "too_close_to_tell": 3}}, "HISS against HSE06": {"on_each_member's_sign": {"agree": 3, "disagree": 0}, "on_each_pair's_order": {"agree": 0, "disagree": 0, "too_close_to_tell": 3}, "mean_difference": 0.0867, "mean_absolute_difference_as_percent_of_the_mean_size": 11.6, "mean_absolute_difference_in_changes_between_members_as_percent_of_their_mean_size": null}, "r²SCAN against HSE06": {"on_each_member's_sign": {"agree": 3, "disagree": 0}, "on_each_pair's_order": {"agree": 0, "disagree": 0, "too_close_to_tell": 3}, "mean_difference": 0.127, "mean_absolute_difference_as_percent_of_the_mean_size": 16.9, "mean_absolute_difference_in_changes_between_members_as_percent_of_their_mean_size": null}}}]}